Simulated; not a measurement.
{"formula": "SrAl2SiO6", "space_group": "C2/c", "property": "infrared spectrum", "method": {"name": "r²SCAN, from the harmonic vibrations at Γ and the Born charges", "program": "dft", "known_error": "In our tests of r²SCAN on 200 measured infrared and Raman lines of 41 crystals, half of the frequencies were within 1.6% and nine in ten within 7%, soft ones worst, but no intensity was compared with a measurement."}, "notes": ["By symmetry, the optical modes are 14Ag + 16Bg, seen in Raman spectra alone; and 13Au + 14Bu, seen in infrared spectra alone.", "Only a few kinds of bond are examined in naming a mode's motion, so it may also stretch others.", "The lines are at their harmonic, transverse frequencies. Stability away from Γ wasn't calculated. Intensities are areas, averaged over directions and for a mole of the formula as it's written. A relative one has the largest as 100, and is null where symmetry forbids the line. Brackets give the direction of the field that is absorbed. Only the main shares of the kinetic energy are given.", "The remaining notes are on the crystal's structure and ground state.", "The gap in r²SCAN is typically 20 to 30% too narrow, by our tests."], "caution": "Some of these results are doubtful; see the notes after them.", "values": {"infrared_active_lines": 27, "strongest_line_cm-1": 831, "its_intensity_km_per_mol": 982, "total_intensity_km_per_mol": 6569, "highest_polar_longitudinal_frequency_cm-1": 1138, "lines": [{"frequency_cm-1": 17, "symmetry": "Bg", "relative_intensity": null, "raman_active": true, "kinetic_energy": "Sr 61%, O 33%"}, {"frequency_cm-1": 79, "symmetry": "Bu (⊥ b)", "relative_intensity": 9, "raman_active": false, "kinetic_energy": "Sr 63%, O 24%"}, {"frequency_cm-1": 82, "symmetry": "Ag", "relative_intensity": null, "raman_active": true, "kinetic_energy": "Sr 95%"}, {"frequency_cm-1": 107, "symmetry": "Bg", "relative_intensity": null, "raman_active": true, "kinetic_energy": "O 63%, Sr 20%, Al 15%"}, {"frequency_cm-1": 112, "symmetry": "Ag", "relative_intensity": null, "raman_active": true, "kinetic_energy": "O 60%, Al 26%"}, {"frequency_cm-1": 118, "symmetry": "Au (∥ b)", "relative_intensity": 11, "raman_active": false, "kinetic_energy": "Sr 65%, O 20%"}, {"frequency_cm-1": 131, "symmetry": "Bg", "relative_intensity": null, "raman_active": true, "kinetic_energy": "Sr 47%, O 38%"}, {"frequency_cm-1": 134, "symmetry": "Bu (⊥ b)", "relative_intensity": 0, "raman_active": false, "kinetic_energy": "O 87%"}, {"frequency_cm-1": 157, "symmetry": "Bg", "relative_intensity": null, "raman_active": true, "kinetic_energy": "O 58%, Sr 20%"}, {"frequency_cm-1": 193, "symmetry": "Bu (⊥ b)", "relative_intensity": 2, "raman_active": false, "kinetic_energy": "O 62%, Sr 21%, Al 17%"}, {"frequency_cm-1": 201, "symmetry": "Ag", "relative_intensity": null, "raman_active": true, "kinetic_energy": "O 51%, Al 44%"}, {"frequency_cm-1": 208, "symmetry": "Bg", "relative_intensity": null, "raman_active": true, "kinetic_energy": "O 62%, Sr 25%"}, {"frequency_cm-1": 234, "symmetry": "Au (∥ b)", "relative_intensity": 0, "raman_active": false, "kinetic_energy": "O 90%"}, {"frequency_cm-1": 238, "symmetry": "Ag", "relative_intensity": null, "raman_active": true, "kinetic_energy": "O 78%, Al 19%"}, {"frequency_cm-1": 250, "symmetry": "Au (∥ b)", "relative_intensity": 0, "raman_active": false, "kinetic_energy": "O 91%"}, {"frequency_cm-1": 266, "symmetry": "Bu (⊥ b)", "relative_intensity": 3, "raman_active": false, "kinetic_energy": "O 67%, Sr 19%"}, {"frequency_cm-1": 279, "symmetry": "Ag", "relative_intensity": null, "raman_active": true, "kinetic_energy": "O 86%"}, {"frequency_cm-1": 283, "symmetry": "Bu (⊥ b)", "relative_intensity": 12, "raman_active": false, "kinetic_energy": "O 75%, Sr 18%"}, {"frequency_cm-1": 298, "symmetry": "Bg", "relative_intensity": null, "raman_active": true, "kinetic_energy": "O 63%, Al 17%"}, {"frequency_cm-1": 307, "symmetry": "Au (∥ b)", "relative_intensity": 0, "raman_active": false, "kinetic_energy": "O 88%"}, {"frequency_cm-1": 326, "symmetry": "Bg", "relative_intensity": null, "raman_active": true, "kinetic_energy": "O 55%, Si 20%"}, {"frequency_cm-1": 343, "symmetry": "Ag", "relative_intensity": null, "raman_active": true, "kinetic_energy": "O 66%, Al 22%"}, {"frequency_cm-1": 348, "symmetry": "Bu (⊥ b)", "relative_intensity": 3, "raman_active": false, "kinetic_energy": "O 49%, Al 37%"}, {"frequency_cm-1": 349, "symmetry": "Au (∥ b)", "relative_intensity": 29, "raman_active": false, "kinetic_energy": "Al 49%, O 47%"}, {"frequency_cm-1": 360, "symmetry": "Bg", "relative_intensity": null, "raman_active": true, "kinetic_energy": "O 68%, Al 23%"}, {"frequency_cm-1": 362, "symmetry": "Bu (⊥ b)", "relative_intensity": 31, "raman_active": false, "kinetic_energy": "O 58%, Al 21%, Si 15%"}, {"frequency_cm-1": 385, "symmetry": "Ag", "relative_intensity": null, "raman_active": true, "kinetic_energy": "O 69%, Al 27%"}, {"frequency_cm-1": 406, "symmetry": "Bg", "relative_intensity": null, "raman_active": true, "kinetic_energy": "O 57%, Al 39%"}, {"frequency_cm-1": 433, "symmetry": "Ag", "relative_intensity": null, "raman_active": true, "kinetic_energy": "O 86%"}, {"frequency_cm-1": 433, "symmetry": "Au (∥ b)", "relative_intensity": 15, "raman_active": false, "kinetic_energy": "O 69%, Al 31%"}, {"frequency_cm-1": 445, "symmetry": "Bu (⊥ b)", "relative_intensity": 68, "raman_active": false, "kinetic_energy": "O 62%, Al 34%"}, {"frequency_cm-1": 457, "symmetry": "Au (∥ b)", "relative_intensity": 3, "raman_active": false, "kinetic_energy": "O 96%"}, {"frequency_cm-1": 472, "symmetry": "Bu (⊥ b)", "relative_intensity": 17, "raman_active": false, "kinetic_energy": "O 79%"}, {"frequency_cm-1": 494, "symmetry": "Ag", "relative_intensity": null, "raman_active": true, "kinetic_energy": "O 50%, Al 49%"}, {"frequency_cm-1": 502, "symmetry": "Bg", "relative_intensity": null, "raman_active": true, "kinetic_energy": "O 91%"}, {"frequency_cm-1": 522, "symmetry": "Ag", "relative_intensity": null, "raman_active": true, "kinetic_energy": "O 79%, Al 20%"}, {"frequency_cm-1": 545, "symmetry": "Au (∥ b)", "relative_intensity": 5, "raman_active": false, "kinetic_energy": "O 49%, Al 46%"}, {"frequency_cm-1": 575, "symmetry": "Au (∥ b)", "relative_intensity": 1, "raman_active": false, "kinetic_energy": "O 44%, Si 36%, Al 20%"}, {"frequency_cm-1": 579, "symmetry": "Bg", "relative_intensity": null, "raman_active": true, "kinetic_energy": "Al 35%, Si 33%, O 33%"}, {"frequency_cm-1": 622, "symmetry": "Bu (⊥ b)", "relative_intensity": 44, "raman_active": false, "kinetic_energy": "Al 52%, Si 25%, O 24%"}, {"frequency_cm-1": 637, "symmetry": "Bg", "relative_intensity": null, "raman_active": true, "kinetic_energy": "Al 78%, O 21%"}, {"frequency_cm-1": 638, "symmetry": "Au (∥ b)", "relative_intensity": 11, "raman_active": false, "kinetic_energy": "Al 79%, O 21%"}, {"frequency_cm-1": 680, "symmetry": "Bu (⊥ b)", "relative_intensity": 19, "raman_active": false, "kinetic_energy": "Si 39%, O 34%, Al 27%"}, {"frequency_cm-1": 687, "symmetry": "Ag", "relative_intensity": null, "raman_active": true, "kinetic_energy": "Al 43%, O 36%, Si 21%"}, {"frequency_cm-1": 728, "symmetry": "Bg", "relative_intensity": null, "raman_active": true, "kinetic_energy": "O 42%, Al 29%, Si 28%"}, {"frequency_cm-1": 774, "symmetry": "Au (∥ b)", "relative_intensity": 60, "raman_active": false, "kinetic_energy": "O 85%"}, {"frequency_cm-1": 782, "symmetry": "Bg", "relative_intensity": null, "raman_active": true, "kinetic_energy": "O 81%, Al 16%"}, {"frequency_cm-1": 830, "symmetry": "Ag", "relative_intensity": null, "raman_active": true, "kinetic_energy": "O 71%, Al 29%"}, {"frequency_cm-1": 831, "symmetry": "Bu (⊥ b)", "relative_intensity": 100, "raman_active": false, "kinetic_energy": "O 71%, Al 29%"}, {"frequency_cm-1": 959, "symmetry": "Ag", "relative_intensity": null, "raman_active": true, "kinetic_energy": "O 79%, Si 20%", "motion": "stretches Si–O"}, {"frequency_cm-1": 985, "symmetry": "Au (∥ b)", "relative_intensity": 15, "raman_active": false, "kinetic_energy": "O 80%, Si 16%", "motion": "stretches Si–O"}, {"frequency_cm-1": 989, "symmetry": "Bg", "relative_intensity": null, "raman_active": true, "kinetic_energy": "O 65%, Si 34%", "motion": "stretches Si–O"}, {"frequency_cm-1": 991, "symmetry": "Bu (⊥ b)", "relative_intensity": 99, "raman_active": false, "kinetic_energy": "O 66%, Si 33%", "motion": "stretches Si–O"}, {"frequency_cm-1": 1036, "symmetry": "Ag", "relative_intensity": null, "raman_active": true, "kinetic_energy": "O 86%", "motion": "stretches Si–O"}, {"frequency_cm-1": 1047, "symmetry": "Au (∥ b)", "relative_intensity": 47, "raman_active": false, "kinetic_energy": "O 84%", "motion": "stretches Si–O"}, {"frequency_cm-1": 1074, "symmetry": "Bg", "relative_intensity": null, "raman_active": true, "kinetic_energy": "O 69%, Si 30%", "motion": "stretches Si–O"}, {"frequency_cm-1": 1077, "symmetry": "Bu (⊥ b)", "relative_intensity": 65, "raman_active": false, "kinetic_energy": "O 70%, Si 28%", "motion": "stretches Si–O"}]}, "structure": {"cell": {"a": 10.751, "b": 9.126, "c": 6.198, "beta": 120.54}, "sites": [["Sr", "4e", 0, 0.1914, 0.25], ["Al", "8f", 0.2052, 0.4381, 0.1549], ["Si", "4e", 0, 0.809, 0.25], ["O", "8f", 0.0997, 0.2836, 0.0001], ["O", "8f", 0.1047, 0.0913, 0.6925], ["O", "8f", 0.1773, 0.4396, 0.4146]], "relaxed_in": "r²SCAN", "starting_structure": "a calculated one from the Alexandria database"}, "ground_state": {"method": "r²SCAN", "program": "dft", "energy_above_hull_meV_per_atom": 72, "magnetic_order": "none"}, "notes_on_the_results": {"notes": ["The second strongest line, at 991 cm⁻¹, is 99% as strong as the strongest, so a small error could make them change places.", "The Born charges, as means over directions and each element's atoms, are 2.43 for Sr, 2.66 for Al, 3.07 for Si and −1.80 for O. A line's dipole needn't follow from the mean Born charges, since their principal values run from −2.61 to −1.17 for O.", "The lowest vibration at Γ, at 17 cm⁻¹, is too near zero to tell whether the crystal would distort."]}, "run_times": {"this_property": ["r²SCAN DFPT Γ-point phonons, permittivity and Born charges with their ground state (20 atoms, 36 k-points, further k-points of its own for the field's response): 25 s on 16 vCPUs (Intel Xeon)."]}}